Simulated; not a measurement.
{"formula": "Rb2PtTeS", "space_group": "Imm2", "property": "refractive index and optical absorption", "method": {"name": "r²SCAN+rVV10 by independent particles, moved to HSE06's gap, without excitons, local fields, phonons or spin–orbit coupling", "program": "dft", "known_error": "In our tests on 54 crystals with direct gaps over 1.2 eV, it missed the refractive index measured below the gap by 3% on average, while Abbe numbers were about a quarter too high, and absorption near the edge was often only half the measured."}, "notes": ["If p, d or f levels of Pt and Te form a band edge, spin–orbit coupling mixes them, which can brighten a weak or forbidden transition, though not one that parity forbids, and can shrink the spread between polarisations.", "The onsets share the error of HSE06's gap. In our tests on nine compounds of Pd, Pt or Ir without moments, none an oxide, fluoride or chloride, HSE06 missed the measured gap by 0.3 eV on average, either way.", "Coordinates of k are in the reciprocal axes of the conventional cell.", "The remaining notes are on the crystal's structure and ground state.", "The gap in r²SCAN+rVV10 is typically 20 to 30% too narrow, by our tests.", "With spin–orbit coupling a gap in r²SCAN+rVV10 is usually too narrow, so it needn't be nearer the real one than the gap without."], "caution": "Some of these results are doubtful; see the notes after them.", "structure": {"cell": {"a": 3.804, "b": 10.296, "c": 7.684}, "sites": [["Rb", "4d", 0, 0.1927, 0], ["Pt", "2a", 0, 0, 0.4509], ["Te", "2b", 0, 0.5, 0.184], ["S", "2b", 0, 0.5, 0.7564]], "relaxed_in": "r²SCAN+rVV10", "starting_structure": "a calculated one from the Open Quantum Materials Database"}, "values": {"refractive_index_at_long_wavelengths": 2.39, "electronic_permittivity": 5.71, "refractive_index_at_589_nm": 2.62, "refractive_index_at_589_nm_by_polarisation": {"along a": 3.07, "along b": 2.12, "along c": 2.59}, "birefringence_at_long_wavelengths": 0.667, "birefringence_at_589_nm": 0.944, "abbe_number": null, "onset_of_direct_absorption_at_1_per_μm_eV": 2.68, "onset_above_band_gap_eV": 0.71, "onset_of_direct_absorption_at_10_per_μm_eV": 2.92, "direct_absorption_at_589_nm_per_μm": 0, "efficiency_of_an_ideal_solar_cell_0.5_μm_thick_by_direct_absorption_percent": 6.1}, "ground_state": {"method": "r²SCAN+rVV10", "program": "dft", "energy_above_hull_meV_per_atom": 42, "magnetic_order": "none"}, "notes_on_the_results": {"notes": ["Every transition is moved up by 0.76 eV, which makes the least direct gap 2.63 eV, as in HSE06. The band gap in HSE06 is 1.98 eV, and without phonons nothing is absorbed between the two.", "The transition across r²SCAN+rVV10's least direct gap, at a point near k = (0.23, 0.04, 0.48), is weak: its Kane energy 2|p|²/m is 0.02 eV, as a mean over polarisations (0.00 along a, 0.05 along b and 0.00 along c). The first transition at that point whose mean Kane energy is 1 eV or more lies 1.12 eV higher.", "Some polarisation reaches 1 per μm at 2.66 eV, and at 2.81 eV all of them do, a spread of 0.16 eV. By axis, it is first reached at 2.81 eV along a, 2.68 eV along b and 2.66 eV along c.", "Up to 10 eV, the mean ε₂, smoothed by 0.1 eV, has 5 peaks, of which the lowest in energy and the most prominent are 5.7 at 3.2 eV, 8.4 at 3.9 eV, 5.5 at 4.7 eV and 7.4 at 6.0 eV.", "The mean index rises by 0.2797 from 656 to 486 nm, for an Abbe number of 5.8, which doesn't count, since the crystal absorbs at or near those wavelengths.", "Sunlight (AM1.5G) offers 15.1 mA/cm² above the band gap of 1.98 eV, of which a film 500 nm thick on a mirror, with no reflection at its front, absorbs 4.1 by direct transitions. With only the radiative loss of a perfect absorber with that gap, a film's efficiency would be 6.1%. With so indirect a gap a real film also absorbs with a phonon's help, as silicon does, and could be far more efficient.", "Spin–orbit coupling, which is left out, narrows the least direct gap by 0.22 eV, and may move the onsets by as much."]}, "run_times": {"this_property": ["HSE06 single point with band energies (5 atoms, 135 k-points, bands at 9 k-points): 33 s on 16 vCPUs (Intel Xeon).", "r²SCAN+rVV10 single point with independent-particle optics (5 atoms, 135 k-points, 62 bands, k·p interpolation between the k-points): 55 s on 4 vCPUs (Intel Xeon).", "r²SCAN+rVV10 single point with independent-particle optics (5 atoms, 135 k-points, 1 k-point for the optics, 16 empty bands): 32 s on 4 vCPUs (Intel Xeon).", "Together these used 15 vCPU-minutes."]}}